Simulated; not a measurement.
{"formula": "SrAuSb", "space_group": "P6_3/mmc", "property": "Mössbauer parameters", "of": {"nucleus": "121Sb"}, "method": {"name": "r²SCAN+rVV10", "program": "dft", "known_error": "In our tests its isomer shifts missed 16 measured ones by 0.5 mm/s on average, and its quadrupole couplings missed 83 measured ones of various elements, three of them Sb's, by 10% in the median."}, "notes": ["The parameters are for atoms at rest. Velocities are for the γ ray of 37.13 keV. The coupling is eQVzz, for the ground level's tabulated quadrupole moment Q of −543 mb (Stone, IAEA, INDC(NDS)-0833, 2021).", "The isomer shift is against InSb, from the density at the nucleus by a straight line that is fitted to the measured shifts of 16 sites. In our tests that line put InSb itself at +0.47 mm/s, and not at zero. How well it ranks similar crystals hasn't been tested.", "Spin–orbit coupling is left out, which can move the gradients at and beside Au and Sb. In our tests it moved some heavy elements' by next to nothing, and Bi's in Bi₂Se₃ by over half."], "caution": "The crystal's structure or ground state is in some doubt; see the notes after the results.", "values": {"sites": {"Sb": {"isomer_shift_mm_per_s": 1.4, "quadrupole_coupling_mm_per_s": 9.74, "Vzz_1e21_V_per_m2": -22.2, "asymmetry": 0, "Vzz_axis": "along c"}}}, "structure": {"cell": {"a": 4.7, "c": 8.681}, "sites": [["Sr", "2a", 0, 0, 0], ["Au", "2c", "1/3", "2/3", 0.25], ["Sb", "2d", "1/3", "2/3", 0.75]], "relaxed_in": "r²SCAN+rVV10", "starting_structure": "a calculated one from the Open Quantum Materials Database"}, "ground_state": {"method": "r²SCAN+rVV10", "program": "dft", "energy_above_hull_meV_per_atom": 0, "magnetic_order": "none"}, "notes_on_the_results": {"notes": ["By Löwdin's projections, Sb's valence shell holds 1.53 s and 3.94 p electrons, of which the p orbital along the axis of Vzz holds 1.47 electrons, and the two across it 1.24 each on average. These counts move charge from anions to cations, so they compare only between sites with like neighbours, and to about 0.03 electron. In our tests such counts followed large changes of a gradient, but not always those of about 10%. In a few test crystals an s electron was worth about −19 mm/s of shift, and a p electron +1.", "The remaining notes are on the crystal's structure and ground state.", "Learned potentials relaxed some other structures of this formula and put them higher, and DFT didn't calculate them, so one may still be lower."]}, "run_times": {"this_property": ["r²SCAN+rVV10 single point with electric field gradients (6 atoms, 3,000 k-points): 11 s on 16 vCPUs (AMD EPYC).", "r²SCAN+rVV10 single point with electric field gradients (6 atoms, 1,568 k-points): 24 s on 4 vCPUs (AMD EPYC).", "r²SCAN+rVV10 single point (6 atoms, 726 k-points): 16 s on 4 vCPUs (AMD EPYC).", "Together these used 5.6 vCPU-minutes."]}}